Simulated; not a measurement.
{"formula": "AgSnSe", "space_group": "P2_1/c", "property": "orbital make-up of the electronic states", "method": {"name": "r²SCAN+rVV10, with Löwdin's projections of the states", "program": "our DFT code", "known_error": "In our tests on 61 crystals, our DFT code and VASP agreed within 0.05 eV on a centre and 1 point on a share nine times in ten, but another choice of orbitals often changes a share by 10 to 60% of itself, and typically moves a centre by 0.1 eV, or by 0.3 for an early metal's d and 0.7 for a metal's p."}, "notes": ["Our DFT code projects the states on free atoms' orbitals, made orthogonal by Löwdin's method, and our own script averages over energy, so counts and shares are approximate.", "A shell's centre is the mean energy of the middle 80% of its filled states, over all its element's atoms, and its marks are the means around their 10% and 90% points. Its count includes its share of the bonds, so a formally empty shell has one too.", "Energies are from the Fermi level, and states are counted down to −12 eV, or −17 for Sn 5s, Sn 5p and Se 4p. A shell may have gaps between its marks, so its centre is a mean and needn't be a level. Weight in a distant band can pull a mark far out, and the centre too.", "Densities of states are of both spins, and are converged to about 5%, except beside narrow peaks and in dips. Those at the Fermi level are averaged over about 0.1 eV, so beside a steep edge they take in its tail.", "The rest of the states lies in shells that aren't named, such as most elements' outer s, or in no orbital, as between the atoms. Most metals' empty p shells aren't projected on, so their neighbours' counts and shares take in part of that weight.", "These states are calculated without spin–orbit coupling, which would split Se 4p and Sn 5p."], "structure": {"cell": {"a": 7.013, "b": 6.925, "c": 7.01, "beta": 119.81}, "sites": [["Ag", "4e", 0.2339, 0.2484, 0.2587], ["Sn", "4e", 0.4004, 0.6128, 0.7488], ["Se", "4e", 0.1496, 0.6203, 0.3025]], "relaxed_in": "r²SCAN+rVV10", "starting_structure": "a calculated one from the Alexandria database"}, "values": {"filled_shells": {"Ag 4d": {"electrons_per_atom": 9.8, "centre_eV": -4.92, "lower_mark_eV": -5.7, "upper_mark_eV": -3.7}, "Sn 5s": {"electrons_per_atom": 1.7, "centre_eV": -7.0, "lower_mark_eV": -9.7, "upper_mark_eV": -1.6}, "Sn 5p": {"electrons_per_atom": 2.3, "centre_eV": -3.73, "lower_mark_eV": null, "upper_mark_eV": -1.1}, "Se 4p": {"electrons_per_atom": 4.6, "centre_eV": -3.54, "lower_mark_eV": -6.5, "upper_mark_eV": -1.5}}, "states_at_the_fermi_level_per_eV_per_atom": 0.16, "mean_states_per_eV_per_atom_in_ranges_from_the_fermi_level": {"−1.5 to 0 eV": 0.23, "−0.3 to 0 eV": 0.17, "0 to 0.3 eV": 0.16, "0 to 1.5 eV": 0.27}, "shares_at_the_fermi_level_percent": {"Sn 5p": 43, "Se 4p": 21, "Sn 5s": 14, "Ag 4d": 8, "the rest": 14}, "states_at_the_fermi_level_per_eV_per_atom_of_its_element": {"Ag 4d": 0.041, "Sn 5s": 0.067, "Sn 5p": 0.21, "Se 4p": 0.1}}, "ground_state": {"method": "r²SCAN+rVV10", "program": "our DFT code", "energy_above_hull_meV_per_atom": 112, "magnetic_order": "none"}, "notes_on_the_results": {"notes": ["Part of Sn 5p lies far down, among the s bands, which pull its lower mark down to −9.4 eV, so that isn't given as a value.", "Within 1.5 eV of the Fermi level the density of states, per eV and atom and averaged over about 0.1 eV, is highest (0.44) at +1.25 eV. Within 1.5 eV of the Fermi level it is lowest (0.15) at +0.25 eV."]}, "run_times": {"this_property": ["Our DFT code, r²SCAN+rVV10 single point with density of states (12 atoms, 180 k-points, 1,210-point k-mesh for the density of states): 2.5 min on 16 vCPUs (Intel Xeon)."]}}